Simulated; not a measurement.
{"formula": "AmO2F2", "space_group": "R-3m", "property": "magnetic ground state among collinear orders", "method": {"name": "r²SCAN+rVV10", "program": "dft", "known_error": "On compounds of Ce, Yb and the actinides in our tests, it told rightly whether a magnet has a net moment or is an antiferromagnet in 29 of 41, and gave moments to 30 of 43 that have no magnetic order."}, "notes": ["The moments are spins alone, and a site's is that within a sphere whose radius is about 0.4 of its atom's shortest bond.", "The values with spin–orbit coupling rest on a further run, with no atom moved and the spins started along c. All the others leave it out.", "Nearly all the compounds of Am from which the hull is built are copies of like elements' compounds, so a missing competing phase is likelier than usual.", "A partly filled 5f shell has several states in r²SCAN, and a calculation can end in one that is up to 0.1 eV per atom above the lowest, with another gap and another ranking of the magnetic orders. In our tests against measurement, r²SCAN bound trivalent americium too weakly, by about 0.8 eV for each Am atom, and tetravalent by 0.4. So it can make americium divalent where it really isn't.", "The moments on americium are the spins alone, without the orbital moment, which opposes the spin and is usually as large or larger. The real moments on americium, and their order, may be quite different, or they may vanish.", "r²SCAN puts the filled 5f levels of americium too high and the empty ones too low, so the real gap may be much wider than r²SCAN's, as it was by 1.5 to 2 eV in our tests of three dioxides.", "With spin–orbit coupling a gap in r²SCAN+rVV10 is usually too narrow, so it needn't be nearer the real one than the gap without.", "The nearest spins form triangles, whose three spins can't all be opposed. So a non-collinear order, which this search leaves out, may be lower."], "caution": "Some of these results are doubtful; see the notes after them.", "structure": {"cell": {"a": 4.14, "c": 14.985}, "sites": [["Am", "3a", 0, 0, 0], ["O", "6c", 0, 0, 0.1143], ["F", "6c", 0, 0, 0.3345]], "relaxed_in": "r²SCAN+rVV10", "starting_structure": "a guess, made by putting other elements into another crystal's structure, with its cell estimated from like compounds, by learned potentials and a fit to DFT's volumes"}, "values": {"magnetic_order": "antiferromagnetic", "kind_of_order_is_decided_in_this_method": true, "net_moment_μB_per_formula_unit": 0.0, "site_moments_μB": {"Am": [2.55, -2.55], "O": [0.17, -0.17]}, "with_spin_orbit": {"sizes_of_spin_moments_μB": {"Am": 2.43, "O": 0.16}}, "without_it_on_the_same_k_points": {"sizes_of_spin_moments_μB": {"Am": 2.55, "O": 0.17}}, "list_of_orders": [{"order": "the ground state's order (spins opposed in 2/3 of the Am–Am pairs at 4.14 Å, 2/3 at 5.54 Å and none at 6.91 Å)", "energy_meV_per_magnetic_atom": -1.9}, {"order": "spins opposed in 2/3 of the Am–Am pairs at 4.14 Å, 2/3 at 5.54 Å and 1/3 at 6.91 Å", "energy_meV_per_magnetic_atom": -1.9}, {"order": "spins opposed in none of the Am–Am pairs at 4.14 Å, all at 5.54 Å and all at 6.91 Å", "energy_meV_per_magnetic_atom": -1.5}, {"order": "spins opposed in 2/3 of the Am–Am pairs at 4.14 Å, 1/3 at 5.54 Å and all at 6.91 Å", "energy_meV_per_magnetic_atom": -1.4}, {"order": "parallel spins", "energy_meV_per_magnetic_atom": 0}]}, "ground_state": {"method": "r²SCAN+rVV10", "program": "dft", "energy_above_hull_meV_per_atom": 90}, "notes_on_the_results": {"notes": ["By their coarse meshes of k-points, the list's energies can be several meV off.", "Spins are opposed in 2/3 of the Am–Am pairs at 4.14 Å and in 2/3 at 5.54 Å. The spins form alternating (012) layers, 3.2 Å apart.", "This is the lowest state found from seven collinear starts. The list's distances and energies, per Am, are from rougher runs with fewer k-points, on the structure relaxed from parallel spins. With the full k-points, and relaxed only where that promised a gain, this state lies 1.9 meV per Am below parallel spins. Relaxing this order promised next to no gain, so its structure is the one to which the parallel start relaxed. The list leaves out further states, from −1.4 up."]}}